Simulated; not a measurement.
{"formula": "VRhSn", "space_group": "F-43m", "property": "infrared spectrum", "method": {"name": "r²SCAN, from the harmonic vibrations at Γ and the Born charges", "program": "dft", "known_error": "In our tests of r²SCAN on 200 measured infrared and Raman lines of 41 crystals, half of the frequencies were within 1.6% and nine in ten within 7%, soft ones worst, but no intensity was compared with a measurement."}, "notes": ["By symmetry, the optical modes are 2T2, seen in both Raman and infrared spectra.", "The lines are at their harmonic, transverse frequencies. Stability away from Γ wasn't calculated. Intensities are areas, averaged over directions and for a mole of the formula as it's written. A relative one has the largest as 100. Only the main shares of the kinetic energy are given.", "The values leave out spin–orbit coupling.", "The remaining notes are on the crystal's structure and ground state.", "In an intermetallic compound, boride, carbide or silicide of a transition metal, the gap in r²SCAN can be too wide as well as too narrow."], "structure": {"cell": {"a": 6.015}, "sites": [["V", "4a", 0, 0, 0], ["Rh", "4c", 0.25, 0.25, 0.25], ["Sn", "4b", 0.5, 0.5, 0.5]], "relaxed_in": "r²SCAN", "starting_structure": "a calculated one from the Open Quantum Materials Database"}, "values": {"infrared_active_lines": 2, "strongest_line_cm-1": 227, "its_intensity_km_per_mol": 1692, "total_intensity_km_per_mol": 2265, "highest_polar_longitudinal_frequency_cm-1": 270, "lines": [{"frequency_cm-1": 199, "symmetry": "T2", "relative_intensity": 34, "raman_active": true, "kinetic_energy": "V 69%, Sn 31%"}, {"frequency_cm-1": 227, "symmetry": "T2", "relative_intensity": 100, "raman_active": true, "kinetic_energy": "Rh 62%, Sn 26%"}]}, "ground_state": {"method": "r²SCAN", "program": "dft", "energy_above_hull_meV_per_atom": 69, "magnetic_order": "none"}, "notes_on_the_results": {"notes": ["The Born charges, as means over directions and each element's atoms, are 4.50 for V, −6.05 for Rh and 1.55 for Sn. A flat surface's strongest phonon polariton, at which the permittivity is −1, lies at 269 cm⁻¹."]}, "run_times": {"this_property": ["r²SCAN DFPT Γ-point phonons, permittivity and Born charges with their ground state (3 atoms, 432 k-points, 12×12×12 k-mesh for the density and further k-points of its own for the field's response): 31 s on 4 vCPUs (Intel Xeon)."]}}